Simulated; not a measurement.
{"formula": "ErMg2", "space_group": "P6_3/mmc", "property": "surface energy and work function", "of": {"face": "(1 0 -1 0)", "termination": "Er2Mg, with 2 Mg at 0.86 Å beneath it as cut"}, "method": {"name": "r²SCAN on a slab", "program": "our DFT code", "known_error": "In our r²SCAN tests, work functions were 0.2 eV too low on average and up to 0.7 (37 faces of 16 crystals), and five elements' mean surface energies within 21% of measurement; compounds' are untested."}, "notes": ["The surface stress is rough: in our test on one face of a metal, it went from 0.8 to 1.9 N/m with the mesh and the thickness.", "The cut breaks 27.3 Er–Mg (3.50 to 3.52 Å), 6.8 Er–Er (3.68 Å) and 6.8 Mg–Mg (2.92 Å) bonds per nm², for the two new faces together.", "The slab is bare and stoichiometric. A learned potential (PET-OMat) chose its cut and starting positions, from which r²SCAN relaxed it. A reconstruction may have been missed, and no other thickness was tried.", "The remaining notes are on the crystal's structure and ground state.", "Er is calculated as trivalent, with its 4f electrons held in the core, so their moment and levels are left out. Its PAW file is pslibrary's, regenerated with an added f projector that was set by agreement with VASP."], "structure": {"cell": {"a": 5.997, "c": 9.763}, "sites": [["Er", "4f", "1/3", "2/3", 0.0638], ["Mg", "2a", 0, 0, 0], ["Mg", "6h", 0.829, 0.658, 0.25]], "relaxed_in": "r²SCAN", "starting_structure": "a measured one from the Crystallography Open Database", "slab": {"atoms": 24, "thickness_A": 10.4, "surface_cell": {"a": 6.0, "b": 9.76, "gamma": 90.0}}}, "values": {"surface_energy_J_per_m2": 0.99, "work_function_eV": 3.46, "tensile_surface_stress_averaged_over_directions_N_per_m": 0.5, "outer_atoms_move_out_from_slab_middle_A": {"Er": -0.25, "Mg": 0.12}}, "ground_state": {"method": "r²SCAN", "program": "our DFT code", "energy_above_hull_meV_per_atom": 0, "magnetic_order_without_4f_moments": "none"}, "notes_on_the_results": {"notes": ["Another cut of this face gives 1.01 J/m²."]}, "run_times": {"this_property": ["The learned potential PET-OMat, first guess at the structure, which DFT may not use (12 atoms): 10 s on 4 vCPUs (AMD EPYC).", "The learned potential PET-OMat, screening and relaxations of candidate slabs, 3 runs (at most 112 atoms): from 46 s (1 face) to 4.9 min (12 faces) on 16 vCPUs (AMD EPYC), summing to 6.7 min.", "Our DFT code, r²SCAN relaxation in a fixed cell, 7 runs (cell with vacuum): from 39 s (24 atoms, 28 k-points, 5 steps) to 3.4 min (72 atoms, 14 k-points, 7 steps) on 16 vCPUs, summing to 13 min.", "Our DFT code, r²SCAN single point, 12 runs: from 14 s (12 atoms, 700 k-points) to 6.0 min (72 atoms, 30 k-points, cell with vacuum) on 16 vCPUs (Intel Xeon), summing to 27 min.", "Together these used 12 vCPU-hours.", "These runs were for 7 cuts of its faces together."]}}